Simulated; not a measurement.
{"formula": "Ti6CoAl2", "space_group": "P-62m", "property": "magnetic moments under pressure", "method": {"name": "r²SCAN, from cells of slightly less and more volume with the shape and atoms relaxed, at 0 K", "program": "dft", "known_error": "In our tests of r²SCAN on three strongly magnetic metals, the net moment's fall with pressure was within 12% of the measured one in two of them, but three times too small in YFe₂, and in 29 crystals whose d ln m/d ln V was 1 or more, another meta-GGA found no magnetic order in half, and typically differed by a factor of two in the rest."}, "notes": ["The remaining notes are on the crystal's structure and ground state.", "r²SCAN puts the magnetic metals Cr, Fe and Co too low in energy beside many of their compounds, so one that has been made can seem unstable, most of all where that element is among its competing phases.", "r²SCAN can give a metal moments that are too large, or that the real one lacks, and can choose the wrong order."], "values": {"log_moment_slope_with_log_volume": 4.39, "hydrostatic_bulk_modulus_GPa": 123}, "structure": {"cell": {"a": 7.42, "c": 3.045}, "sites": [["Ti", "3f", 0.3921, 0, 0], ["Ti", "3g", 0.7473, 0, 0.5], ["Co", "1a", 0, 0, 0], ["Al", "2d", "1/3", "2/3", 0.5]], "relaxed_in": "r²SCAN", "starting_structure": "a calculated one from the Alexandria database"}, "ground_state": {"method": "r²SCAN", "program": "dft", "energy_above_hull_meV_per_atom": 43, "magnetic_order": "ferrimagnetic"}, "notes_on_the_results": {"notes": ["With 2% less and more volume (steps of 0.02 in ln V), and the shape and atoms relaxed, in the same magnetic order, the pressure changes by +2.56 and −2.35 GPa, which is a bulk modulus of 123 GPa. Each 1% of volume changes a by 0.31% and c by 0.38%.", "The integral of the spin density's size, which is 0.41 μB per atom, changes by −8.61% when squeezed and by +8.96% when stretched, so d ln m/d ln V is 4.39. The net moment changes by −0.002 and 0.000 μB per formula unit."]}, "run_times": {"this_property": ["r²SCAN relaxation in a fixed cell, 8 runs (18 atoms, 300 k-points, spin-polarised): from 85 s (3 steps) to 4.6 min (4 steps) on 16 vCPUs, summing to 19 min."]}}